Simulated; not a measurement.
{"material": "amorphous SiO₂/largely crystalline HfO₂ with an oxide layer of 75% Dy and 25% Tl", "family": "dipole layers between amorphous silica and largely crystalline hafnia", "design": {"dopant": "Tl", "codopant": "Dy", "share": 75}, "added_cations_1e14_per_cm2": {"Dy": 5.44, "Tl": 1.81}, "method": "Learned potentials made this structure. NEP89 quenched the two films, and PET-MAD relaxed them, and then, with every mass set to 25 u, melted the middle of the stack at 5000 K, held it at 3200 K for 4.5 ps, cooled it to 1400 K in 9 ps and then to 100 K, and relaxed it. r²SCAN in our DFT code at 500 eV (PAW, Γ point, dipole correction) then relaxed it for up to 12 steps, towards 0.12 eV/Å. Atoms tagged 0 stayed where the potentials put them, and those tagged 2 moved as one body. The undoped stacks' and crystalline oxides' values were calculated beforehand in our DFT code, with the same PAW files. A threshold shift is the vacuum step of a blank, which is the same stack with a layer of HfO₂, less this stack's. The learned potential is poor for open 4f shells, so it melted Y in place of Dy, and only the DFT relaxation tells the two apart. There Dy is trivalent, with its 4f electrons held in the core, so their levels are left out of the gap.", "check_against_measurements": "This method missed its check: for six elements, differences between mean shifts were 0.32 V off, where 0.25 was allowed and predicting no change gives 0.44. That supports a large change's direction, and not its size. The other quantities are unchecked. Measured with Dy alone, in other stacks: about −0.25 V from a 1 nm cap, of which an unknown share reached the interface (Van Elshocht et al., Journal of Vacuum Science and Technology B 27, 209, 2009). No measured shift was compared for Tl.", "limits": "There is no silicon channel, gate metal or fixed charge, and the layer was put at the interface by hand. The potentials have no explicit long-range electrostatics. PET-MAD's energies favour large dipoles more than r²SCAN's do, so it probably exaggerates differences between layers. The slab's free faces can set its gap. The melt's height is fixed by an assumed volume for each oxide, which the added thickness mostly repeats.", "note": "This is one small glass. Its step scatters from glass to glass by 0.6 to 1.2 V, depending on the layer, so only the mean of many is a prediction. A state's shares are as our DFT code divides it among the atoms, and another division would give other shares.", "caution": "Some of these results are doubtful; see the notes after them.", "zero_of_the_shifts": "The blank only adds HfO₂ to HfO₂, which should shift nothing, yet its vacuum step lies 0.26 ± 0.05 V from that of the stack with no layer, for an unknown cause. So the zero of these shifts is unsure by about that much, and those from the blank were mostly more negative than the measured ones.", "threshold_shift_of_all_cells_V": {"mean": -0.504, "standard_error": 0.078, "cells": 124, "mean_from_the_stack_with_no_layer": -0.222}, "r2SCAN": {"vacuum_step_hafnia_less_silica_eV": -0.213, "slab_gap_eV": 3.635, "highest_filled_state_shares": {"Si": 0.02, "O": 0.66, "Hf": 0.01, "Dy": 0.03, "Tl": 0.29}, "lowest_empty_state_shares": {"Si": 0.14, "O": 0.52, "Hf": 0.02, "Dy": 0.04, "Tl": 0.27}, "threshold_shift_V": -1.315, "largest_force_left_eV_per_angstrom": 0.104, "dopants": {"Dy": {"effective_coordination_number": 5.45, "oxygen_bond_angstrom": 2.273, "share_of_its_oxygens_on_Si": 0.36, "share_of_its_oxygens_on_Hf": 0.72}, "Tl": {"effective_coordination_number": 3.29, "oxygen_bond_angstrom": 2.623, "share_of_its_oxygens_on_Si": 0.62, "share_of_its_oxygens_on_Hf": 0.38}}, "Si_O_Si_bridges": 44, "oxygens_on_one_Si": 8, "O_O_bonds": 0}, "structure_from_the_learned_potentials": {"cell_angstrom": [10.5, 10.5, 29.0], "elements": "Si O O O O O O O O O Si O Si O O Si Si Si O O O O Si O O O O O Si O O Si O O O Si Si O O O O O O O O Si O Si O O Si Si Si O Si Si Si Si O O Si O O Si O O O Si O O Si O O O Hf Hf Hf O O Hf Hf O O O O Hf O O O Hf O O Hf O O O Hf O O Hf Hf Hf O Hf O O O O Hf O Hf O O O Hf Hf O O O O Hf O Hf O Hf O O O O Hf O O O O O O O Hf O O O O Hf Hf O O Dy O O Dy O O O Dy Tl O Dy Dy Tl O Dy O", "tags": "101111111000101100001001001001001111110001001000101111111000110011000111211211111111222211121212121221211221222221112122212122121222112111211222111111111111111111", "positions_angstrom": [[6.144, 3.788, 11.729], [1.604, 3.578, 8.519], [8.99, 1.632, 9.492], [2.797, 3.617, 10.801], [6.552, 4.794, 12.941], [8.474, 9.583, 9.717], [6.691, 0.082, 12.472], [5.879, 4.62, 10.3], [5.553, 9.672, 10.323], [5.848, 6.997, 8.882], [1.526, 3.075, 6.986], [8.261, 9.441, 5.254], [7.758, 1.368, 12.628], [1.726, 1.472, 6.92], [9.813, 7.58, 11.528], [0.796, 7.015, 10.9], [8.939, 3.014, 5.901], [4.393, 4.19, 6.928], [9.164, 0.213, 7.378], [5.529, 4.785, 5.869], [4.056, 1.378, 10.132], [5.599, 0.946, 6.083], [9.341, 0.075, 5.76], [9.267, 0.96, 11.994], [7.541, 5.536, 7.439], [2.897, 3.779, 6.322], [0.885, 5.953, 16.165], [0.413, 10.182, 5.498], [8.28, 0.438, 8.698], [4.757, 6.071, 16.304], [4.138, 5.215, 8.16], [7.196, 8.347, 5.887], [0.856, 5.435, 10.49], [7.308, 8.179, 11.633], [0.585, 0.175, 10.113], [10.1, 1.393, 10.639], [1.426, 9.475, 9.362], [4.833, 2.945, 12.143], [1.435, 9.415, 7.738], [3.192, 10.084, 5.85], [8.231, 4.339, 5.197], [0.942, 8.683, 15.877], [5.116, 2.912, 7.623], [6.744, 0.899, 8.413], [8.416, 6.896, 9.602], [7.1, 5.345, 5.879], [7.702, 2.66, 6.924], [7.386, 6.855, 8.383], [2.91, 9.518, 9.996], [7.171, 6.848, 5.199], [1.375, 3.892, 10.11], [4.95, 5.755, 9.528], [0.069, 7.32, 15.819], [7.314, 2.634, 11.67], [4.26, 10.356, 9.645], [8.579, 8.193, 10.561], [6.036, 9.27, 11.793], [1.708, 10.411, 6.482], [7.702, 8.119, 7.416], [9.097, 1.572, 5.109], [3.518, 2.269, 11.436], [3.74, 6.565, 13.61], [4.488, 10.1, 8.079], [6.295, 1.896, 7.221], [0.822, 7.992, 9.619], [2.697, 1.418, 12.476], [5.653, 8.899, 5.904], [4.717, 10.113, 6.47], [10.487, 3.394, 6.411], [0.333, 2.826, 10.769], [3.636, 7.182, 12.143], [4.078, 6.446, 10.74], [4.757, 5.992, 23.891], [1.172, 5.804, 20.202], [5.193, 6.015, 18.489], [6.196, 9.495, 22.364], [10.465, 2.515, 18.627], [1.406, 4.151, 18.117], [1.214, 7.646, 18.394], [7.975, 0.747, 19.755], [2.61, 7.85, 19.775], [3.756, 9.553, 19.998], [6.52, 2.522, 20.153], [6.467, 6.039, 20.242], [2.316, 5.994, 23.84], [0.946, 2.494, 22.359], [10.008, 9.494, 23.891], [5.081, 0.745, 22.073], [3.724, 6.004, 19.923], [5.292, 2.5, 18.45], [8.689, 9.512, 16.263], [10.33, 7.744, 22.076], [5.195, 9.584, 18.494], [5.082, 7.743, 22.078], [4.116, 7.836, 18.213], [10.332, 4.245, 22.075], [7.62, 7.848, 16.235], [2.316, 2.495, 23.832], [6.802, 7.501, 18.114], [8.862, 4.243, 23.468], [6.199, 2.494, 22.369], [7.897, 4.286, 19.723], [10.008, 5.994, 23.891], [7.845, 7.758, 19.843], [1.264, 9.554, 20.219], [5.082, 4.243, 22.077], [2.357, 0.742, 21.877], [6.513, 4.365, 18.286], [0.947, 5.995, 22.365], [2.316, 9.498, 23.838], [3.609, 4.242, 23.465], [7.567, 2.497, 23.847], [7.61, 4.24, 21.884], [5.882, 9.331, 16.475], [2.664, 4.218, 19.791], [0.12, 5.872, 18.4], [7.609, 0.749, 21.884], [1.226, 2.527, 20.242], [7.608, 7.744, 21.883], [4.757, 9.493, 23.888], [3.61, 0.742, 23.463], [9.05, 2.483, 20.099], [6.196, 5.993, 22.367], [6.583, 0.713, 18.341], [3.611, 7.742, 23.466], [7.566, 9.497, 23.838], [6.46, 9.423, 20.195], [2.359, 4.246, 21.878], [8.954, 9.411, 19.49], [8.861, 7.743, 23.467], [10.01, 2.493, 23.888], [10.33, 0.743, 22.073], [9.345, 4.184, 18.204], [3.807, 3.582, 15.045], [4.757, 2.491, 23.891], [3.758, 2.497, 19.942], [5.974, 2.461, 16.489], [2.586, 0.738, 19.717], [7.567, 5.995, 23.84], [1.254, 0.919, 18.162], [9.033, 6.143, 19.736], [2.359, 7.744, 21.882], [0.946, 9.494, 22.363], [8.862, 0.744, 23.467], [4.07, 0.746, 18.147], [9.116, 1.142, 17.912], [7.426, 0.777, 16.227], [7.806, 1.67, 14.194], [7.494, 5.845, 15.452], [5.933, 4.27, 15.268], [4.014, 4.246, 18.104], [9.591, 7.324, 14.535], [6.65, 8.009, 14.371], [4.644, 7.975, 15.09], [0.706, 9.859, 13.63], [4.684, 8.53, 12.426], [7.907, 6.522, 13.441], [2.815, 4.864, 16.29], [3.639, 1.275, 14.731], [2.005, 7.453, 11.905], [0.001, 9.575, 17.83], [9.498, 7.254, 17.159]]}, "structure_after_r2SCAN": {"cell_angstrom": [10.5, 10.5, 29.0], "elements": "Si O O O O O O O O O Si O Si O O Si Si Si O O O O Si O O O O O Si O O Si O O O Si Si O O O O O O O O Si O Si O O Si Si Si O Si Si Si Si O O Si O O Si O O O Si O O Si O O O Hf Hf Hf O O Hf Hf O O O O Hf O O O Hf O O Hf O O O Hf O O Hf Hf Hf O Hf O O O O Hf O Hf O O O Hf Hf O O O O Hf O Hf O Hf O O O O Hf O O O O O O O Hf O O O O Hf Hf O O Dy O O Dy O O O Dy Tl O Dy Dy Tl O Dy O", "tags": "101111111000101100001001001001001111110001001000101111111000110011000111211211111111222211121212121221211221222221112122212122121222112111211222111111111111111111", "positions_angstrom": [[6.25, 3.694, 11.497], [1.604, 3.578, 8.519], [9.06, 1.636, 9.417], [2.803, 3.631, 10.8], [6.833, 4.652, 12.657], [8.5, 9.588, 9.673], [6.808, -0.003, 12.511], [5.965, 4.572, 10.115], [5.561, 9.736, 10.379], [5.848, 6.997, 8.882], [1.526, 3.075, 6.986], [8.261, 9.441, 5.254], [7.804, 1.348, 12.44], [1.726, 1.472, 6.92], [9.878, 7.604, 11.428], [0.87, 6.998, 10.88], [8.939, 3.014, 5.901], [4.393, 4.19, 6.928], [9.164, 0.213, 7.378], [5.529, 4.785, 5.869], [4.016, 1.406, 10.032], [5.599, 0.946, 6.083], [9.341, 0.075, 5.76], [9.308, 0.889, 11.89], [7.541, 5.536, 7.439], [2.897, 3.779, 6.322], [1.341, 5.803, 15.63], [0.413, 10.182, 5.498], [8.28, 0.438, 8.698], [5.375, 5.884, 15.854], [4.138, 5.215, 8.16], [7.196, 8.347, 5.887], [0.854, 5.415, 10.483], [7.341, 8.133, 11.494], [0.628, 0.142, 10.071], [10.15, 1.365, 10.571], [1.482, 9.444, 9.353], [4.914, 2.95, 11.966], [1.435, 9.415, 7.738], [3.192, 10.084, 5.85], [8.231, 4.339, 5.197], [1.495, 8.516, 15.342], [5.116, 2.912, 7.623], [6.744, 0.899, 8.413], [8.473, 6.879, 9.547], [7.1, 5.345, 5.879], [7.702, 2.66, 6.924], [7.386, 6.855, 8.383], [2.952, 9.502, 10.006], [7.171, 6.848, 5.199], [1.386, 3.882, 10.108], [4.977, 5.732, 9.503], [0.565, 7.19, 15.296], [7.298, 2.441, 11.332], [4.276, 10.37, 9.647], [8.63, 8.193, 10.486], [6.106, 9.209, 11.792], [1.708, 10.411, 6.482], [7.702, 8.119, 7.416], [9.097, 1.572, 5.109], [3.558, 2.277, 11.379], [3.803, 6.45, 13.636], [4.488, 10.1, 8.079], [6.295, 1.896, 7.221], [0.945, 7.935, 9.579], [2.797, 1.404, 12.439], [5.653, 8.899, 5.904], [4.717, 10.113, 6.47], [10.487, 3.394, 6.411], [0.359, 2.801, 10.759], [3.71, 7.089, 12.178], [4.162, 6.358, 10.776], [5.376, 5.877, 23.346], [1.785, 5.709, 19.646], [5.795, 5.88, 17.957], [6.815, 9.38, 21.819], [11.06, 2.409, 18.065], [1.991, 4.052, 17.555], [1.81, 7.522, 17.823], [8.613, 0.634, 19.246], [3.181, 7.722, 19.216], [4.343, 9.393, 19.484], [7.135, 2.452, 19.644], [7.079, 5.903, 19.691], [2.934, 5.879, 23.295], [1.564, 2.379, 21.814], [10.627, 9.379, 23.346], [5.7, 0.63, 21.528], [4.324, 5.936, 19.352], [5.832, 2.385, 18.024], [9.255, 9.416, 15.702], [10.949, 7.629, 21.531], [5.796, 9.475, 18.039], [5.701, 7.628, 21.532], [4.666, 7.775, 17.517], [10.95, 4.13, 21.53], [8.177, 7.75, 15.738], [2.934, 2.379, 23.287], [7.352, 7.416, 17.61], [9.48, 4.127, 22.923], [6.818, 2.379, 21.824], [8.49, 4.171, 19.177], [10.627, 5.878, 23.346], [8.456, 7.633, 19.313], [1.844, 9.442, 19.641], [5.7, 4.128, 21.532], [2.976, 0.626, 21.332], [7.107, 4.243, 17.706], [1.566, 5.88, 21.82], [2.934, 9.382, 23.292], [4.228, 4.126, 22.92], [8.185, 2.382, 23.302], [8.228, 4.124, 21.339], [6.486, 9.311, 16.03], [3.24, 4.118, 19.239], [0.693, 5.756, 17.852], [8.228, 0.634, 21.339], [1.813, 2.417, 19.679], [8.227, 7.628, 21.338], [5.375, 9.378, 23.343], [4.228, 0.627, 22.918], [9.664, 2.373, 19.553], [6.814, 5.878, 21.822], [7.161, 0.597, 17.917], [4.229, 7.627, 22.921], [8.185, 9.382, 23.292], [7.067, 9.274, 19.687], [2.978, 4.13, 21.333], [9.548, 9.291, 18.948], [9.48, 7.628, 22.922], [10.628, 2.377, 23.343], [10.949, 0.628, 21.528], [9.923, 4.067, 17.66], [4.394, 3.422, 14.655], [5.376, 2.376, 23.346], [4.32, 2.382, 19.466], [6.398, 2.22, 16.107], [3.154, 0.61, 19.182], [8.185, 5.88, 23.294], [1.844, 0.808, 17.595], [9.632, 6.019, 19.203], [2.978, 7.628, 21.337], [1.565, 9.379, 21.818], [9.481, 0.628, 22.922], [4.646, 0.621, 17.688], [9.691, 1.023, 17.374], [7.938, 0.65, 15.826], [7.89, 1.933, 13.919], [8.079, 5.675, 15.064], [6.559, 4.027, 14.961], [4.591, 4.126, 17.608], [9.981, 7.224, 14.1], [6.961, 7.759, 14.058], [5.014, 7.876, 15.034], [1.065, 9.942, 13.349], [4.78, 8.427, 12.434], [8.241, 6.338, 13.072], [3.382, 4.836, 15.692], [4.153, 1.14, 14.607], [2.087, 7.387, 11.892], [0.586, 9.45, 17.307], [10.056, 7.185, 16.688]]}, "notes_on_the_results": {"known_limit": "Where our DFT code holds a lanthanide's 4f shell in the core, it uses pslibrary's PAW files with an added f projector. That projector was set by agreement with VASP, so a repeat in VASP isn't wholly independent. "}, "run_times": ["melt and quench of 2 cells with the learned potential PET-MAD, 64 runs (162 atoms): 2,609 to 7,715 s each on 4 vCPUs (AMD EPYC, Intel Xeon).", "r²SCAN relaxation in our DFT code, 124 runs (162 atoms): 99 to 851 s each on 16 vCPUs (AMD EPYC, Intel Xeon).", "HSE06 single point in our DFT code, 4 runs (162 atoms): 441 to 795 s each on 16 vCPUs (AMD EPYC, Intel Xeon)."]}